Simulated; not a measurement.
{"formula": "GeO2", "space_group": "Pna2_1", "property": "lattice thermal conductivity", "of": {"temperature_K": 300}, "method": {"name": "the phonons' Boltzmann equation with three-phonon, four-phonon and isotope scattering, and wave-like tunnelling between branches, on forces from r²SCAN", "program": "The DFT code, phono3py 4.13 and FourPhonon 1.3, with our own scripts for the force constants", "known_error": "In our test of r²SCAN near 300 K on 44 crystals that are bonded in three dimensions, it lay typically 13% above single crystals' measured values and 50% above polycrystals', and one in ten was off by a factor of 2."}, "notes": ["The conductivity is a mean over directions, for the perfect lattice as it is at 0 K, whether or not that survives to this temperature.", "The force constants were fitted to the forces in 118 randomly displaced supercells, with Born charges found by perturbation theory with r²SCAN.", "The strongest bonds set the cubic forces' share, which says little of a loosely held atom.", "The carriers' medians are weighted by the heat that each mode carries, and that of the free path needn't be the product of the other two. These medians follow whichever modes still carry the heat, so more scattering can raise them.", "Branches are counted from the lowest at each wavevector.", "The phonons' mesh has 693 wavevectors, and a listed mode's share of the heat is that of all its equivalent wavevectors together. The modes nearest Γ also stand for the longer waves that the mesh misses, so their shares, and those of the lowest frequencies, depend on the mesh. The four-phonon rates are sampled at random, so the lifetime and share of a mode that is scattered mostly that way can be far off.", "Tunnelling between branches is in the conductivity, and is left out of the shares of the heat and of the medians.", "An element's sites are numbered in the order in which the structure lists them.", "Wavevectors q are in the reciprocal axes of the conventional cell.", "The remaining notes are on the crystal's structure and ground state.", "The gap in r²SCAN is typically 20 to 30% too narrow, by our tests."], "values": {"conductivity_W_per_m_K": 6.9, "conductivity_by_axis_W_per_m_K": {"a": 5.9, "b": 7.5, "c": 7.3}, "isotopically_pure_conductivity_W_per_m_K": 7.0, "conductivity_in_100_nm_grains_W_per_m_K": 4.9, "conductivity_by_axis_within_one_100_nm_grain_W_per_m_K": {"a": 4.5, "b": 5.4, "c": 4.8}, "frequency_below_which_heat_is_carried_in_100_nm_grains_cm-1": {"50%": 76, "90%": 205}, "percent_of_heat_by_the_lowest_three_branches_in_100_nm_grains": 51, "lattice_thermal_diffusivity_mm2_per_s": 3.7, "isochoric_heat_capacity_MJ_per_m3_K": 1.88, "heat_carriers": {"median_free_path_nm": 18, "median_speed_km_per_s": 2.7, "median_lifetime_ps": 7.1, "percent_of_heat_capacity_that_carries_half_the_heat": 3.1}, "frequency_below_which_heat_is_carried_cm-1": {"50%": 58, "90%": 178}, "percent_of_heat_by_frequency_cm-1": {"0 to 25": 19, "25 to 50": 23, "50 to 75": 19, "75 to 100": 12, "100 to 125": 7, "125 to 150": 5, "150 to 175": 4, "175 to 200": 2, "200 to 225": 3, "225 to 250": 2, "over 250": 4}, "percent_of_heat_by_branch": {"1": 18, "2": 19, "3": 26, "4": 10, "5": 8, "6": 4, "7 to 36": 15}, "modes_that_carry_the_most_heat": [{"branch": 3, "at": "q = (0, 0, 1/11)", "equivalent_wavevectors": 2, "frequency_cm-1": 24, "speed_km_per_s": 3.9, "lifetime_ps": 170, "percent_of_heat": 3.8}, {"branch": 2, "at": "q = (0, 1/7, 0)", "equivalent_wavevectors": 2, "frequency_cm-1": 19, "speed_km_per_s": 3.0, "lifetime_ps": 130, "percent_of_heat": 2.2}, {"branch": 3, "at": "q = (0, 1/7, 1/11)", "equivalent_wavevectors": 4, "frequency_cm-1": 38, "speed_km_per_s": 4.2, "lifetime_ps": 42, "percent_of_heat": 2.1}, {"branch": 3, "at": "q = (0, 1/7, 0)", "equivalent_wavevectors": 2, "frequency_cm-1": 23, "speed_km_per_s": 3.3, "lifetime_ps": 93, "percent_of_heat": 1.8}, {"branch": 2, "at": "q = (0, 0, 1/11)", "equivalent_wavevectors": 2, "frequency_cm-1": 20, "speed_km_per_s": 3.2, "lifetime_ps": 110, "percent_of_heat": 1.8}, {"branch": 1, "at": "q = (1/9, 0, 0)", "equivalent_wavevectors": 2, "frequency_cm-1": 14, "speed_km_per_s": 1.9, "lifetime_ps": 220, "percent_of_heat": 1.6}, {"branch": 1, "at": "q = (1/9, 1/7, 1/11)", "equivalent_wavevectors": 8, "frequency_cm-1": 23, "speed_km_per_s": 2.3, "lifetime_ps": 51, "percent_of_heat": 1.5}, {"branch": 3, "at": "q = (1/9, 0, 1/11)", "equivalent_wavevectors": 4, "frequency_cm-1": 31, "speed_km_per_s": 3.4, "lifetime_ps": 39, "percent_of_heat": 1.4}], "heat_capacity_weighted_anharmonic_linewidth_percent_of_frequency": 1.9, "cubic_forces_at_classical_thermal_displacements_percent_of_harmonic": 15, "four_phonon_percent_of_heat_carrying_phonons_scattering": 36, "tunnelling_percent_of_conductivity": 4}, "measured": ["Measured on GeO2 (P42/mnm): thermal conductivity 52.9 W/(m K) (film, 1100 nm, along c, 300 K, time-domain thermoreflectance)."], "structure": {"cell": {"a": 5.147, "b": 7.116, "c": 5.051}, "sites": [["Ge", "4a", 0.0668, 0.1247, 0], ["O", "4a", 0.0287, 0.08, 0.3379], ["O", "4a", 0.1111, 0.674, 0.4196]], "relaxed_in": "r²SCAN", "starting_structure": "a calculated one from the Alexandria database"}, "ground_state": {"method": "r²SCAN", "program": "dft", "energy_above_hull_meV_per_atom": 73, "magnetic_order": "none"}, "notes_on_the_results": {"notes": ["The conductivity would be 61% higher without four-phonon scattering, and unchanged in the relaxation-time approximation.", "Our own correction for the longest sound waves, which phono3py's mesh samples poorly, gives 10% of the conductivity.", "The grains' walls are taken to scatter every phonon. The conductivity in grains includes 0.29 W/(m K) of tunnelling, which was calculated again with the walls' scattering added to the modes' widths. The values by axis within one grain include tunnelling.", "Tunnelling isn't calculated again for the mean values without four-phonon scattering and with one isotope of each element, but is held at 0.29 W/(m K).", "By the fitted force constants, the lowest optical mode at Γ is 87 cm⁻¹, moving the atoms mostly along c, with 72% of its kinetic energy on Ge and 28% on O (22% on O1); and the lowest mode of the waves that double the cell, at q = (1/2, 1/2, 0), is 38 cm⁻¹, moving the atoms mostly along c, with 61% of its kinetic energy on Ge and 39% on O (22% on O1 and 17% on O2). Under 40 cm⁻¹ the fit can be off by tens of cm⁻¹, and can hide a weak instability. A mode can be low because its atoms are heavy, so these shares needn't show which atom is held most loosely.", "A separate calculation of its harmonic spectrum, by frozen waves, found no imaginary mode at its own wavevectors.", "The remaining notes are on the crystal's structure and ground state.", "The crystal lies 73 meV per atom above another structure of this formula, one from the Materials Project in space group P4_2/mnm."]}, "run_times": {"this_property": ["Drawing of randomly displaced supercells: 2 s on 4 vCPUs (AMD EPYC).", "r²SCAN single point, 56 runs: from 9 s (36 atoms, 6 k-points) to 34 s (60 atoms, 4 k-points) on 4 vCPUs (AMD EPYC), summing to 16 min.", "r²SCAN single point, 66 runs: from 6 s (48 atoms, 2×2×2 k-mesh) to 15 s (60 atoms, 2×2×2 k-mesh) on 16 vCPUs, summing to 10 min.", "r²SCAN DFPT permittivity and Born charges with their ground state (12 atoms, 72 k-points, further k-points of its own for the field's response): 13 s on 16 vCPUs (AMD EPYC).", "phono3py and FourPhonon, phonon Boltzmann transport with three-phonon scattering and randomly sampled four-phonon processes, after a fit of force constants to given forces (12 atoms, 693 three-phonon q-points): 5.7 min on 16 vCPUs (AMD EPYC).", "Together these used 5.4 vCPU-hours."]}}